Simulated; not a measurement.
{"formula": "BaMg(CO3)2", "space_group": "R-3", "property": "band gap", "method": {"name": "HSE06, without phonons or spin–orbit coupling, but for the values that name the coupling", "program": "dft"}, "notes": ["Coordinates of k are in the reciprocal axes of the conventional cell."], "structure": {"cell": {"a": 5.031, "c": 16.669}, "sites": [["Ba", "3a", 0, 0, 0], ["Mg", "3b", 0, 0, 0.5], ["C", "6c", 0, 0, 0.2395], ["O", "18f", 0.0408, 0.4908, 0.9083]], "relaxed_in": "r²SCAN", "starting_structure": "a calculated one from the Alexandria database"}, "values": {"band_gap_eV": 6.25, "gap_type": "indirect, but nearly direct", "valence_top_at": "Γ", "conduction_bottom_at": "zone-boundary point k = (0, 0, 1.5)", "least_direct_gap_eV": 6.28, "least_direct_gap_at": "zone-boundary point k = (0, 0, 1.5)", "band_gap_with_spin_orbit_eV": 6.26}, "ground_state": {"method": "r²SCAN", "program": "dft", "energy_above_hull_meV_per_atom": 2, "band_gap_eV": 4.95, "magnetic_order": "none"}, "notes_on_the_results": {"notes": ["The gap with spin–orbit coupling is HSE06's, plus the 0.01 eV that the coupling adds to the gap in r²SCAN on this structure."], "on_the_method": {"known_error": "In our tests on 19 crystals other than halides to which it gave over 6 eV, HSE06 missed the measured gap, mostly an edge of absorption, by 0.65 eV on average, and was usually too narrow."}}, "run_times": {"this_property": ["HSE06 single point with band energies (10 atoms, 50 k-points, bands at 1 k-point): 9 s on 16 vCPUs (AMD EPYC).", "r²SCAN+SOC single point with band energies (10 atoms, 81 k-points, with a search for the band edges over many further k-points): 6 s on 16 vCPUs (AMD EPYC).", "Together these used 4.0 vCPU-minutes.", "Of these, the runs added for a study of the band edges with spin–orbit coupling (methods run: r²SCAN+SOC) used 96 vCPU-seconds.", "A calculation may also rest on runs that weren't added for it."]}}